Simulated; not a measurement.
{"series": "Core levels after adsorption of the compounds MCl4 on AlN(0001), with NH₂ on three in four of the top Al atoms and NH₃ on the rest", "what_changes": "the central atom M", "about": "These values are gathered from the members' own records, and the series may have further members that aren't given here. A pair of members is compared in the methods that have both. The methods disagree on it if two put it in opposite orders, each by more than any stated margin, and it's otherwise too close to tell if one is within that margin. Signs are counted likewise. A percentage is null where the mean size is within the margin. Agreement between methods doesn't show that they're right.", "quantities": [{"quantity": "shift of the named atom's line from the free molecule's, in eV", "methods_and_checks": ["Plane-wave PAW DFT in VASP 6.6.1, as the difference of total energies with and without a core hole, corrected on a surface for the hole's periodic images. Each functional takes the same structure, which r²SCAN+rVV10 in our DFT code relaxed, mostly from a learned potential's proposal. Each element's binding energies are tied to one measured line, so the functionals' agreement on their size shows little, and it's their changes between members that test them. The runs have a frozen core, and on our test molecules r²SCAN's 2p shifts of Al, Si, P and S were on average 6 to 7% larger than all-electron PySCF's, by up to 0.6 eV, and some metals' were off by as large a share or more. A small shift whose initial- and final-state parts nearly cancel can be off by a larger one. A member with unlike atoms of an element gives the sort that its note names. Unless the quantity names an element, that atom can be of another element from one member to the next, as the one that binds comes first. Outside metals each face has its own zero, its vacuum level, so a change of binding energy between faces includes that of their potentials, and spectra wouldn't show it as it stands. Members can differ in their site and coverage, and their own records have the known errors."], "members": [{"member": "ZrCl4", "note": "3d5/2 of Zr in ZrCl4, bonded to 4 Cl, and to 3 N of the surface; counted from free ZrCl4's Zr bonded to 4 Cl; its own record has a doubt; its sort is unchecked against measurements", "r²SCAN": -3.9, "HSE06": -3.94, "PBEsol": -3.88}, {"member": "HfCl4", "note": "4f7/2 of Hf in HfCl4, bonded to 4 Cl, and to 3 N of the surface; counted from free HfCl4's Hf bonded to 4 Cl; its own record has a doubt; its sort is unchecked against measurements", "r²SCAN": -3.85, "HSE06": -3.9, "PBEsol": -3.84}], "agreement": {"margin": 0.1, "all methods": {"on_each_member's_sign": {"agree": 2, "disagree": 0}, "on_each_pair's_order": {"agree": 0, "disagree": 0, "too_close_to_tell": 1}}, "HSE06 against r²SCAN": {"on_each_member's_sign": {"agree": 2, "disagree": 0}, "on_each_pair's_order": {"agree": 0, "disagree": 0, "too_close_to_tell": 1}, "mean_difference": -0.045, "mean_absolute_difference_as_percent_of_the_mean_size": 1.2, "mean_absolute_difference_in_changes_between_members_as_percent_of_their_mean_size": null}, "PBEsol against r²SCAN": {"on_each_member's_sign": {"agree": 2, "disagree": 0}, "on_each_pair's_order": {"agree": 0, "disagree": 0, "too_close_to_tell": 1}, "mean_difference": 0.015, "mean_absolute_difference_as_percent_of_the_mean_size": 0.4, "mean_absolute_difference_in_changes_between_members_as_percent_of_their_mean_size": null}}}, {"quantity": "Cl 2p3/2 binding energy from the clean face's vacuum level, in eV", "methods_and_checks": ["Plane-wave PAW DFT in VASP 6.6.1, as the difference of total energies with and without a core hole, corrected on a surface for the hole's periodic images. Each functional takes the same structure, which r²SCAN+rVV10 in our DFT code relaxed, mostly from a learned potential's proposal. Each element's binding energies are tied to one measured line, so the functionals' agreement on their size shows little, and it's their changes between members that test them. The runs have a frozen core, and on our test molecules r²SCAN's 2p shifts of Al, Si, P and S were on average 6 to 7% larger than all-electron PySCF's, by up to 0.6 eV, and some metals' were off by as large a share or more. A small shift whose initial- and final-state parts nearly cancel can be off by a larger one. A member with unlike atoms of an element gives the sort that its note names. Unless the quantity names an element, that atom can be of another element from one member to the next, as the one that binds comes first. Outside metals each face has its own zero, its vacuum level, so a change of binding energy between faces includes that of their potentials, and spectra wouldn't show it as it stands. Members can differ in their site and coverage, and their own records have the known errors."], "members": [{"member": "ZrCl4", "note": "2p3/2 of Cl in ZrCl4, bonded to Zr; its own record has a doubt; its sort is unchecked against measurements", "r²SCAN": 201.5, "HSE06": 201.48, "PBEsol": 201.62}, {"member": "HfCl4", "note": "2p3/2 of Cl in HfCl4, bonded to Hf; its own record has a doubt; its sort is unchecked against measurements", "r²SCAN": 201.46, "HSE06": 201.44, "PBEsol": 201.61}], "agreement": {"margin": 0.1, "all methods": {"on_each_member's_sign": {"agree": 2, "disagree": 0}, "on_each_pair's_order": {"agree": 0, "disagree": 0, "too_close_to_tell": 1}}, "HSE06 against r²SCAN": {"on_each_member's_sign": {"agree": 2, "disagree": 0}, "on_each_pair's_order": {"agree": 0, "disagree": 0, "too_close_to_tell": 1}, "mean_difference": -0.02, "mean_absolute_difference_as_percent_of_the_mean_size": 0.0, "mean_absolute_difference_in_changes_between_members_as_percent_of_their_mean_size": null}, "PBEsol against r²SCAN": {"on_each_member's_sign": {"agree": 2, "disagree": 0}, "on_each_pair's_order": {"agree": 0, "disagree": 0, "too_close_to_tell": 1}, "mean_difference": 0.135, "mean_absolute_difference_as_percent_of_the_mean_size": 0.1, "mean_absolute_difference_in_changes_between_members_as_percent_of_their_mean_size": null}}}, {"quantity": "shift from the substrate's own line, of a surface atom that the species has changed, in eV", "methods_and_checks": ["Plane-wave PAW DFT in VASP 6.6.1, as the difference of total energies with and without a core hole, corrected on a surface for the hole's periodic images. Each functional takes the same structure, which r²SCAN+rVV10 in our DFT code relaxed, mostly from a learned potential's proposal. Each element's binding energies are tied to one measured line, so the functionals' agreement on their size shows little, and it's their changes between members that test them. The runs have a frozen core, and on our test molecules r²SCAN's 2p shifts of Al, Si, P and S were on average 6 to 7% larger than all-electron PySCF's, by up to 0.6 eV, and some metals' were off by as large a share or more. A small shift whose initial- and final-state parts nearly cancel can be off by a larger one. A member with unlike atoms of an element gives the sort that its note names. Unless the quantity names an element, that atom can be of another element from one member to the next, as the one that binds comes first. Outside metals each face has its own zero, its vacuum level, so a change of binding energy between faces includes that of their potentials, and spectra wouldn't show it as it stands. Members can differ in their site and coverage, and their own records have the known errors."], "members": [{"member": "ZrCl4", "note": "1s of surface N bonded to 2 H and Al, and to Zr of the species; its own record has a doubt; its sort is unchecked against measurements. Its polar slab has a field that, by a PBEsol test of one ending, lowers the top's lines against the substrate's own by roughly 0.55 eV, which can be most of a shift.", "r²SCAN": 0.8, "HSE06": 0.79, "PBEsol": 0.68}, {"member": "HfCl4", "note": "1s of surface N bonded to 2 H and Al, and to Hf of the species; its own record has a doubt; its sort is unchecked against measurements. Its polar slab has a field that, by a PBEsol test of one ending, lowers the top's lines against the substrate's own by roughly 0.55 eV, which can be most of a shift.", "r²SCAN": 1.13, "HSE06": 1.09, "PBEsol": 0.99}], "agreement": {"margin": 0.1, "all methods": {"on_each_member's_sign": {"agree": 2, "disagree": 0}, "on_each_pair's_order": {"agree": 1, "disagree": 0}}, "HSE06 against r²SCAN": {"on_each_member's_sign": {"agree": 2, "disagree": 0}, "on_each_pair's_order": {"agree": 1, "disagree": 0}, "mean_difference": -0.025, "mean_absolute_difference_as_percent_of_the_mean_size": 2.6, "mean_absolute_difference_in_changes_between_members_as_percent_of_their_mean_size": 9.1}, "PBEsol against r²SCAN": {"on_each_member's_sign": {"agree": 2, "disagree": 0}, "on_each_pair's_order": {"agree": 1, "disagree": 0}, "mean_difference": -0.13, "mean_absolute_difference_as_percent_of_the_mean_size": 13.5, "mean_absolute_difference_in_changes_between_members_as_percent_of_their_mean_size": 6.1}}}]}